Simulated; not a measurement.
{"formula": "SrMgAu2In", "space_group": "I-4m2", "property": "plasma frequency and Fermi velocity", "method": {"name": "r²SCAN", "program": "The DFT code and BoltzTraP2 26.3.1", "known_error": "In our tests on 28 metals, its plasma frequencies missed the measured ones by 13% in the median and were mostly too high, most of all in the magnets Fe and FeSn, at 1.7 and 2.6 times the measured."}, "notes": ["BoltzTraP2 interpolated the bands from 161 irreducible k-points. The sums over the Fermi surface are at 300 K, without spin–orbit coupling. The plasma frequency is Drude's, unscreened. All electrons are taken to have one mean free path λ, which isn't calculated. Correlations that make electrons heavier are left out."], "structure": {"cell": {"a": 4.411, "c": 12.412}, "sites": [["Sr", "2a", 0, 0, 0], ["Mg", "2c", 0, 0.5, 0.25], ["Au", "4e", 0, 0, 0.3884], ["In", "2d", 0, 0.5, 0.75]], "relaxed_in": "r²SCAN", "starting_structure": "a calculated one from the Alexandria database"}, "values": {"plasma_frequency_eV": 5.52, "rms_fermi_velocity_1e5_m_per_s": 7.35, "resistivity_times_mean_free_path_1e-16_ohm_m2": 12.9, "lowest_plasma_frequency_eV": 5.08, "highest_plasma_frequency_eV": 5.73, "resistivity_times_mean_free_path_along_best_axis_1e-16_ohm_m2": 11.4, "resistivity_times_mean_free_path_along_worst_axis_1e-16_ohm_m2": 17.4}, "ground_state": {"method": "r²SCAN", "program": "dft", "energy_above_hull_meV_per_atom": 25, "magnetic_order": "none"}, "notes_on_the_results": {"notes": ["The plasma frequency is 5.73 eV in the ab plane and 5.08 along c, with a root mean square of 5.52. On their own k-mesh, these sums have 0.52 states per eV and atom at the Fermi level.", "The resistivity times λ is 11.4 × 10⁻¹⁶ Ω m² in the ab plane and 17.4 along c, with a harmonic mean of 12.9."]}, "run_times": {"this_property": ["r²SCAN single point with band energies, 3 runs (5 atoms, 400 k-points): from 17 s (bands at 87 k-points) to 32 s (bands at 320 k-points) on 4 vCPUs (AMD EPYC), summing to 75 s.", "BoltzTraP2, band interpolation and Boltzmann transport, 2 runs (5 atoms, 5 bands): 14 s (87 irreducible k-points) and 14 s (161 irreducible k-points) on 4 vCPUs (AMD EPYC).", "Together these used 6.9 vCPU-minutes."]}}